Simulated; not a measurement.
{"formula": "K2PbBi2O6", "space_group": "C2/m", "property": "effective masses", "method": {"name": "r²SCAN without spin–orbit coupling or phonons, as the bare bands' conductivity masses, averaged over each edge's carriers at 300 K", "program": "The DFT code and BoltzTraP2 26.3.1"}, "notes": ["A carrier's mass is the harmonic mean over directions.", "The distance to the next band is the least at one k-point, among the states within 0.1 eV of the edge.", "Spin–orbit coupling on its heavy atoms can change the masses markedly.", "Coordinates of k are in the reciprocal axes of the conventional cell.", "The remaining notes are on the crystal's structure and ground state.", "The gap in r²SCAN is typically 20 to 30% too narrow, by our tests.", "With spin–orbit coupling a gap in r²SCAN is usually too narrow, so it needn't be nearer the real one than the gap without."], "caution": "Some of these results are doubtful; see the notes after them.", "structure": {"cell": {"a": 6.212, "b": 10.482, "c": 6.633, "beta": 106.47}, "sites": [["K", "4g", 0, 0.1691, 0], ["Pb", "2c", 0, 0, 0.5], ["Bi", "4h", 0, 0.3306, 0.5], ["O", "4i", 0.2033, 0, 0.3017], ["O", "8j", 0.207, 0.1726, 0.6779]], "relaxed_in": "r²SCAN", "starting_structure": "a calculated one from the Alexandria database"}, "values": {"electron_mass_mₑ": 0.62, "electron_masses_by_direction_mₑ": {"at 2° from a": 0.44, "along b": 0.47, "at 2° from the normal to the ab plane": 2.5}, "electron_density_of_states_mass_mₑ": 0.77, "effective_density_of_conduction_states_at_300_K_per_cm3": 1.7e+19, "conduction_bottom_at": "zone-boundary point k = (0, 0, 0.5)", "distance_to_the_next_conduction_band_eV": 0.58, "hole_mass_mₑ": 3.3, "hole_masses_by_direction_mₑ": {"along a": 1.4, "along b": 7.5, "normal to the ab plane": 25}, "hole_density_of_states_mass_mₑ": 6.9, "effective_density_of_valence_states_at_300_K_per_cm3": 4.5e+20, "valence_top_at": "zone-boundary point k = (0, 0, 0.5)", "distance_to_the_next_valence_band_eV": 0.5}, "ground_state": {"method": "r²SCAN", "program": "dft", "energy_above_hull_meV_per_atom": 84, "magnetic_order": "none"}, "notes_on_the_results": {"on_the_method": {"known_error": "We have no test on bands as narrow as its holes', whose masses depend strongly on the functional, and whose real carriers often hop as small polarons."}}, "run_times": {"this_property": ["r²SCAN single point with band energies (11 atoms, 45 k-points, bands at 84 k-points): 19 s on 4 vCPUs (Intel Xeon).", "r²SCAN single point with band energies, 4 runs (11 atoms, 45 k-points): from 11 s to 25 s (both of those: bands at 320 k-points) on 16 vCPUs (Intel Xeon), summing to 69 s.", "BoltzTraP2, band interpolation and Boltzmann transport (11 atoms, 3 bands, 595 irreducible k-points): 6 s on 4 vCPUs (Intel Xeon).", "Together these used 20 vCPU-minutes."]}}